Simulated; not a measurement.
{"formula": "Ti4AgC3", "space_group": "P6_3/mmc", "property": "relaxed structure and formation energy", "method": {"name": "r²SCAN", "program": "dft", "known_error": "On alloys and other crystals with few anions or none in our tests, it missed measured formation enthalpies by 0.05 eV per atom and volumes by 1.5% on average. Its competing phases and elements may have used any of our builds. Put on one zero, their energies agreed within 0.13 meV per atom in nine of ten, but about one magnetic run in fifty ended in another state."}, "notes": ["A learned potential took the relaxation's first steps, and DFT finished it. No distortion of lower symmetry was looked for, except any that an order of spins or orbitals brings, so the crystal may be unstable against one.", "The hull is built from a list of measured and predicted phases of these elements, in the same method. Most of those were relaxed by a learned potential and then loosely by DFT, which in a few left the potential's cell as it was.", "In our tests the cohesive energies of 22 transition metals missed by 0.4 eV per atom on average, and a compound carries its elements' errors in proportion.", "The states at the Fermi level are averaged over about 0.1 eV.", "A label such as Ti1 counts that element's sites, in the structure's order.", "The formation energy is relative to ω-Ti (lower in r²SCAN than its usual form), fcc Ag and graphite.", "Our list of phases has no other structure of this formula, so none was compared."], "caution": "Some of these results are doubtful; see the notes after them.", "values": {"formation_energy_eV_per_atom": -0.78, "energy_above_hull_meV_per_atom": 47, "cohesive_energy_eV_per_atom": 6.34, "band_gap_eV": 0.0, "states_at_fermi_level_per_eV_per_atom": 0.44, "unenhanced_sommerfeld_coefficient_mJ_per_K2_per_mol_of_atoms": 1.04, "density_g_per_cm3": 5.71, "volume_Å3_per_atom": 12.2, "magnetic_order": "ferromagnetic", "kind_of_order_is_decided_in_this_method": false, "net_moment_μB_per_formula_unit": 0.25, "dimensions_of_bonding": 3, "is_polar": false, "nearest_neighbours_Å": {"Ti–C": 2.06, "Ti–Ag": 2.96}, "neighbours": {"Ti1": "3 C at 2.06 Å, 3 Ag at 2.96 Å and 9 Ti (3 at 2.99 and 6 at 3.07 Å)", "Ti2": "6 C (3 at 2.14 and 3 at 2.23 Å) and 12 Ti (3 at 2.98, 3 at 2.99 and 6 at 3.07 Å) [TiC₆ octahedron]", "Ag": "6 Ti at 2.96 Å and 6 Ag at 3.07 Å [anticuboctahedron]", "C1": "6 Ti at 2.14 Å", "C2": "6 Ti (3 at 2.06 and 3 at 2.23 Å)"}, "lowest_mixture_of_other_formulas": [{"formula": "Ti6C5", "space_group": "C2/m", "share_of_atoms": 0.458, "formation_energy_eV_per_atom": -0.984, "structure_is_from": "Alexandria"}, {"formula": "Ti3C2", "space_group": "Fddd", "share_of_atoms": 0.417, "formation_energy_eV_per_atom": -0.903, "structure_is_from": "Alexandria"}, {"formula": "Ag", "share_of_atoms": 0.125}], "energy_above_that_mixture_meV_per_atom": 47}, "structure": {"cell": {"a": 3.07, "c": 23.908}, "sites": [["Ti", "4e", 0, 0, 0.151], ["Ti", "4f", "1/3", "2/3", 0.0502], ["Ag", "2c", "1/3", "2/3", 0.25], ["C", "2a", 0, 0, 0], ["C", "4f", "1/3", "2/3", 0.6069]], "relaxed_in": "r²SCAN", "before_relaxation": {"source": "a calculated one, made by putting other elements into a structure from the Materials Project or the Crystallography Open Database and relaxing it with the learned potential PET-OMat", "space_group": "P6_3/mmc", "cell": {"a": 3.089, "c": 23.74}, "sites": [["Ti", "4e", 0, 0, 0.1517], ["Ti", "4f", "1/3", "2/3", 0.0503], ["Ag", "2c", "1/3", "2/3", 0.25], ["C", "2a", 0, 0, 0], ["C", "4f", "1/3", "2/3", 0.6071]]}}, "notes_on_the_results": {"notes": ["Through its 3 C, Ti1 shares edges with 3 Ti, and corners with 9 Ti (Ti–C–Ti 96 to 173°). Through its 6 C, Ti2 shares edges with 12 Ti, and corners with 6 Ti (Ti–C–Ti 173 to 180°). That count leaves out Ag.", "The magnetic order is undecided, since the lowest states are too close to rank with confidence. DFT often gives a metal weak moments that the real one lacks, so this one's may not be real."]}, "run_times": {"relaxation_and_ground_state": ["The learned potential PET-MAD, first guess at the structure, which DFT may not use (16 atoms): 12 s on 4 vCPUs (AMD EPYC).", "r²SCAN single point, 10 runs (16 atoms): from 8 s (64 k-points, spin-polarised) to 1.7 min (288 k-points, spin-polarised, light settings) on 4 vCPUs, summing to 6.7 min.", "r²SCAN single point (16 atoms, 288 k-points, spin-polarised, light settings): 9 s on 16 vCPUs (AMD EPYC).", "r²SCAN single point (32 atoms, 144 k-points, spin-polarised, light settings): 5 s on one H100 GPU.", "r²SCAN relaxation (16 atoms, 288 k-points, 6 steps): 9 s on 16 vCPUs (AMD EPYC).", "r²SCAN single point (32 atoms, 144 k-points, spin-polarised, light settings): 16 s on one H100 GPU.", "r²SCAN single point with band energies (16 atoms, 768 k-points, bands at 116 k-points, spin-polarised): 57 s on 4 vCPUs (Intel Xeon 6975P-C).", "Together these used 36 vCPU-minutes and 21 s of an H100."]}}